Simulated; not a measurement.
{"formula": "YPd3Au4", "space_group": "I4/mmm", "property": "relaxed structure and formation energy", "method": {"name": "r²SCAN", "program": "dft", "known_error": "On alloys and other crystals with few anions or none in our tests, it missed measured formation enthalpies by 0.05 eV per atom and volumes by 1.5% on average. Its competing phases and elements may have used any of our builds. Put on one zero, their energies agreed within 0.13 meV per atom in nine of ten, but about one magnetic run in fifty ended in another state."}, "notes": ["A learned potential took the relaxation's first steps, and DFT finished it. No distortion of lower symmetry was looked for, except any that an order of spins or orbitals brings, so the crystal may be unstable against one.", "The values with spin–orbit coupling rest on a further run, with no atom moved. All the others leave it out.", "The hull is built from a list of measured and predicted phases of these elements, in the same method. Most of those were relaxed by a learned potential and then loosely by DFT, which in a few left the potential's cell as it was.", "In our tests the cohesive energies of 22 transition metals missed by 0.4 eV per atom on average, and a compound carries its elements' errors in proportion.", "The states at the Fermi level are averaged over about 0.1 eV.", "A label such as Pd1 counts that element's sites, in the structure's order.", "The formation energy is relative to hcp Y (ferromagnetic in r²SCAN, unlike the real metal; the moments lower that metal by about 40 meV per Y atom), fcc Pd (ferromagnetic in r²SCAN, unlike the real metal; the moments lower that metal by about 10 meV per Pd atom) and fcc Au."], "structure": {"cell": {"a": 4.137, "c": 16.309}, "sites": [["Y", "2a", 0, 0, 0], ["Pd", "2b", 0, 0, 0.5], ["Pd", "4e", 0, 0, 0.2532], ["Au", "8g", 0, 0.5, 0.1309]], "relaxed_in": "r²SCAN", "before_relaxation": {"source": "a calculated one from the Alexandria database", "space_group": "I4/mmm", "cell": {"a": 4.175, "c": 16.464}, "sites": [["Y", "2a", 0, 0, 0], ["Pd", "2b", 0, 0, 0.5], ["Pd", "4e", 0, 0, 0.2531], ["Au", "8g", 0, 0.5, 0.1305]]}}, "values": {"formation_energy_eV_per_atom": -0.453, "energy_above_hull_meV_per_atom": 52, "cohesive_energy_eV_per_atom": 4.22, "band_gap_eV": 0.0, "states_at_fermi_level_per_eV_per_atom": 0.5, "unenhanced_sommerfeld_coefficient_mJ_per_K2_per_mol_of_atoms": 1.17, "density_g_per_cm3": 14.23, "volume_Å3_per_atom": 17.45, "magnetic_order": "none", "formation_energy_with_spin_orbit_eV_per_atom": -0.46, "band_gap_with_spin_orbit_eV": 0.0, "states_at_fermi_level_with_spin_orbit_per_eV_per_atom": 0.48, "dimensions_of_bonding": 3, "is_polar": false, "nearest_neighbours_Å": {"Pd–Au": 2.8, "Y–Pd": 2.93}, "neighbours": {"Y": "4 Pd at 2.93 Å and 8 Au at 2.97 Å [cuboctahedron]", "Pd1": "4 Y at 2.93 Å and 8 Au at 2.97 Å [cuboctahedron]", "Pd2": "8 Au (4 at 2.80 and 4 at 2.87 Å) and 4 Pd at 2.93 Å [cuboctahedron]", "Au": "6 Pd (2 at 2.80, 2 at 2.87 and 2 at 2.97 Å), 4 Au at 2.93 Å and 2 Y at 2.97 Å [cuboctahedron]"}, "lowest_mixture_of_other_formulas": [{"formula": "YPd2Au3", "space_group": "Imm2", "share_of_atoms": 0.606, "formation_energy_eV_per_atom": -0.63, "structure_is_by_analogy": true}, {"formula": "YPd6Au5", "space_group": "Cmmm", "share_of_atoms": 0.288, "formation_energy_eV_per_atom": -0.391, "structure_is_from": "OQMD"}, {"formula": "Pd3Au8", "space_group": "C2/m", "share_of_atoms": 0.106, "formation_energy_eV_per_atom": -0.099, "structure_is_from": "Alexandria"}], "energy_above_that_mixture_meV_per_atom": 52}, "notes_on_the_results": {"notes": ["Another structure of this formula, one from Alexandria in space group Immm, lies 34 meV per atom below the crystal. That structure has a formation energy of −0.487 eV per atom and 17.4 Å³ per atom, and is listed with 8 atoms in its primitive cell. On its own mesh of k-points, that structure's gap is zero in r²SCAN.", "No lower state came from starting with parallel or opposed spins."]}, "run_times": {"relaxation_and_ground_state": ["The learned potential PET-MAD, first guess at the structure, which DFT may not use (8 atoms): 11 s on 4 vCPUs (AMD EPYC).", "r²SCAN single point, 11 runs: from 7 s (8 atoms, 288 k-points, light settings) to 37 s (16 atoms, 144 k-points, spin-polarised, light settings) on 4 vCPUs (Intel Xeon), summing to 3.3 min.", "r²SCAN single point (16 atoms, 144 k-points, spin-polarised, light settings): 24 s on 16 vCPUs (Intel Xeon).", "r²SCAN relaxation (8 atoms, 400 k-points, 6 steps): 8 s on 16 vCPUs (Intel Xeon).", "r²SCAN single point with band energies (8 atoms, 400 k-points, bands at 157 k-points): 27 s on 4 vCPUs (Intel Xeon).", "r²SCAN single point with density of states (8 atoms, 147 k-points, 1,176-point k-mesh for the density of states): 21 s on 4 vCPUs (Intel Xeon).", "r²SCAN+SOC single point with density of states (8 atoms, 147 k-points, 1,176-point k-mesh for the density of states): 23 s on 16 vCPUs (Intel Xeon).", "Together these used 32 vCPU-minutes."]}}